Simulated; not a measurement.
{"formula": "PtS2", "space_group": "R-3m", "property": "point defect", "of": {"defect": "F on S's site"}, "method": {"name": "HSE06 supercell at one k-point, with the atoms held where r²SCAN+rVV10 left them after a search in PBEsol, and corrected for its size", "program": "VASP 6.6.1, with our DFT code for the band gap and the permittivities, and pydefect 0.10.1 for the correction"}, "notes": ["Charges from +1 to −3 were calculated, in a supercell of 48 atoms whose images lie 9.8 Å apart. There, at one mean-value k-point, away from Γ, VASP relaxed 19 defect structures with PBEsol, and then, with r²SCAN+rVV10, the best at each charge that the defect held. A relaxation stops, often at its first step in the second functional, once it is predicted to gain under 4 meV more in the first or 8 meV in the second, and that gain is counted. One that runs out of steps may have up to 50 meV left. The size correction (after Kumagai and Oba) uses a static permittivity of 6.2 to 15.1 by axis.", "Only the nearest neighbours are listed, so longer bonds may be left out.", "The remaining notes are on the crystal's structure and ground state.", "The gap in r²SCAN+rVV10 is typically 20 to 30% too narrow, by our tests."], "caution": "Some of these results are doubtful; see the notes after them.", "structure": {"cell": {"a": 3.529, "c": 16.569}, "sites": [["Pt", "3a", 0, 0, 0], ["S", "6c", 0, 0, 0.2583]], "relaxed_in": "r²SCAN+rVV10", "starting_structure": "a calculated one from the Open Quantum Materials Database"}, "values": {"host_band_gap_eV": 1.76, "stable_charges": [1, 0, -1], "transition_levels": [{"charges": "+1/0", "above_valence_band_eV": 1.0, "below_conduction_band_eV": 0.76}, {"charges": "0/-1", "above_valence_band_eV": 1.64, "below_conduction_band_eV": 0.12}]}, "ground_state": {"method": "r²SCAN+rVV10", "program": "our DFT code", "energy_above_hull_meV_per_atom": 9, "magnetic_order": "none"}, "notes_on_the_results": {"notes": ["VASP then ran HSE06 on five of the defect's structures and on the perfect cell, with the atoms held. Those are the states that were stable in r²SCAN or might become so, and the hybrid hasn't tested any other charge. The valence-band top is the perfect cell's highest level, moved by r²SCAN's step from its k-point to the true top, and the gap of 1.8 eV is HSE06's by our DFT code. These values leave out spin–orbit coupling, which widens the ground state's gap by 0.02 eV.", "As the Fermi level rises through the gap, the defect's charge goes from +1 to 0, then −1. (+1/0) lies 1.00 eV above the valence-band top and 0.76 eV below the conduction-band bottom. (0/−1) lies 1.64 eV above the valence-band top and 0.12 eV below the conduction-band bottom.", "Counting from the valence-band top, the study from r²SCAN+rVV10's energies, in the same gap, has (+1/0) at 1.00 eV; (0/−1) at 1.46 eV.", "At a charge of +1, it has 3 Pt at 2.28 Å, where S had 3 Pt at 2.39 Å. At a charge of 0, with one unpaired electron and 79% of the atoms' spin on one Pt and one S, it has 3 Pt at 2.21 to 2.59 Å, where S had 3 Pt at 2.39 Å, and lies 0.3 Å off the site. At a charge of −1, it has 3 Pt at 2.11 to 2.53 Å, where S had 3 Pt at 2.39 Å, and lies 0.3 Å off the site.", "In r²SCAN another spin lay about as low at a charge of −1. The hybrid wasn't run with that spin, so such a charge may be more stable than it seems here.", "The remaining notes are on the crystal's structure and ground state.", "The crystal lies 9 meV per atom above another structure of this formula, a measured one (COD 1541044) in space group P-3m1."], "on_the_method": {"known_error": "Twenty donors' levels were 0.13 eV from measured ones on average, but the eight deeper than 0.1 eV were 0.3 off and the worst 1.2."}}, "run_times": {"this_property": ["Our DFT code, r²SCAN single point, 2 runs (3 atoms): 4 s (196 k-points) and 9 s (784 k-points) on 4 vCPUs.", "Our DFT code, r²SCAN single point with band energies, 2 runs (3 atoms, 196 k-points): 4 s (bands at 31 k-points) and 5 s (bands at 100 k-points) on 4 vCPUs (Intel Xeon).", "Our DFT code, HSE06 single point with band energies, 2 runs (3 atoms, 256 k-points): 11 s (bands at 1 k-point) and 16 s (bands at 4 k-points) on 16 vCPUs.", "Our DFT code, r²SCAN single point with band energies (3 atoms, 320 k-points, bands at 4 k-points): 4 s on 4 vCPUs (AMD EPYC).", "Our DFT code, r²SCAN DFPT Γ-point phonons, permittivity and Born charges with their ground state (3 atoms, 392 k-points, further k-points of its own for the field's response): 26 s on 4 vCPUs (Intel Xeon).", "pydefect, finite-size charge corrections, 28 runs: 2 to 3 s each on 4 vCPUs (AMD EPYC), summing to 58 s.", "Its runs, timed or not, include those on the perfect crystal, and the semilocal search for the defect's structures."]}}